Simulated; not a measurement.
{"formula": "CsSe2IO8", "space_group": "C2/m", "property": "refractive index and optical absorption", "method": {"name": "r²SCAN by independent particles, moved to HSE06's gap, without excitons, local fields, phonons or spin–orbit coupling", "program": "dft", "known_error": "In our tests on 54 crystals with direct gaps over 1.2 eV, it missed the refractive index measured below the gap by 3% on average, while Abbe numbers were about a quarter too high, and absorption near the edge was often only half the measured."}, "notes": ["If p, d or f levels of I form a band edge, spin–orbit coupling mixes them, which can brighten a weak or forbidden transition, though not one that parity forbids, and can shrink the spread between polarisations.", "The onsets share the error of HSE06's gap. In our tests on 150 semiconductors to which it gave 1 to 4 eV, HSE06 missed the measured gap by 0.3 eV on average, and was up to about 1 eV too narrow in ionic ones.", "Coordinates of k are in the reciprocal axes of the conventional cell.", "The remaining notes are on the crystal's structure and ground state.", "The gap in r²SCAN is typically 20 to 30% too narrow, by our tests."], "structure": {"cell": {"a": 11.416, "b": 5.487, "c": 7.782, "beta": 116.48}, "sites": [["Cs", "2a", 0, 0, 0], ["Se", "4i", 0.2027, 0, 0.6585], ["I", "2d", 0, 0.5, 0.5], ["O", "4i", 0.1769, 0, 0.4373], ["O", "4i", 0.3504, 0, 0.8259], ["O", "8j", 0.1214, 0.2362, 0.7033]], "relaxed_in": "r²SCAN", "starting_structure": "a calculated one from the Alexandria database"}, "values": {"refractive_index_at_long_wavelengths": 1.86, "electronic_permittivity": 3.48, "refractive_index_at_589_nm": 1.92, "refractive_index_at_589_nm_by_polarisation": {"at 28° from c": 1.71, "along b": 2.0, "at 55° from a": 2.03}, "birefringence_at_long_wavelengths": 0.281, "birefringence_at_589_nm": 0.321, "abbe_number": 22, "onset_of_direct_absorption_at_1_per_μm_eV": 3.75, "onset_above_band_gap_eV": 0.2, "onset_of_direct_absorption_at_10_per_μm_eV": 4.78, "direct_absorption_at_589_nm_per_μm": 0, "efficiency_of_an_ideal_solar_cell_0.5_μm_thick_by_direct_absorption_percent": 0.3}, "ground_state": {"method": "r²SCAN", "program": "dft", "energy_above_hull_meV_per_atom": 23, "magnetic_order": "none"}, "notes_on_the_results": {"notes": ["Every transition is moved up by 0.94 eV, which makes the least direct gap 3.71 eV, as in HSE06. The band gap in HSE06 is 3.55 eV, and without phonons nothing is absorbed between the two.", "The transition across r²SCAN's least direct gap, at a point near k = (0.83, 0, −0.17), is weak: its Kane energy 2|p|²/m is 0.05 eV, as a mean over polarisations. The first transition at that point whose mean Kane energy is 1 eV or more lies 1.47 eV higher.", "Some polarisation reaches 1 per μm at 3.71 eV, and at 4.25 eV all of them do, a spread of 0.54 eV. The first polarisation lies nearly perpendicular to the bc plane and the last along b, 90° apart. In between, the strongest absorption falls back to 1.6 per μm, at 4.14 eV.", "Up to 11 eV, the mean ε₂, smoothed by 0.1 eV, has peaks of 3.6 at 4.9 eV, 3.8 at 5.6 eV and 3.6 at 9.7 eV."]}, "run_times": {"this_property": ["HSE06 single point with band energies (12 atoms, 48 k-points, bands at 5 k-points): 33 s on 16 vCPUs (Intel Xeon).", "r²SCAN single point with independent-particle optics (12 atoms, 100 k-points, 97 bands, k·p interpolation between the k-points): 83 s on 4 vCPUs (Intel Xeon).", "r²SCAN single point with independent-particle optics (12 atoms, 100 k-points, 1 k-point for the optics, 22 empty bands): 18 s on 4 vCPUs (Intel Xeon).", "Together these used 16 vCPU-minutes."]}}